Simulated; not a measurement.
{"formula": "TlBiSeS", "space_group": "R3m", "property": "effective masses", "method": {"name": "r²SCAN+rVV10 without spin–orbit coupling or phonons, as the bare bands' conductivity masses, averaged over each edge's carriers at 300 K", "program": "The DFT code and BoltzTraP2 26.3.1", "known_error": "In our tests on two lead chalcogenides, of whose gaps spin–orbit coupling takes much, masses without it were about four times the measured ones or more."}, "notes": ["A carrier's mass is the harmonic mean over directions.", "The distance to the next band is the least at one k-point, among the states within 0.1 eV of the edge.", "The remaining notes are on the crystal's structure and ground state.", "Without spin–orbit coupling, the gap in r²SCAN+rVV10 of a compound of Pb, Bi or Po can be far wider than the real one, as it is in PbTe and Bi₂Te₃.", "With spin–orbit coupling a gap in r²SCAN+rVV10 is usually too narrow, so it needn't be nearer the real one than the gap without."], "caution": "Some of these results are doubtful; see the notes after them.", "structure": {"cell": {"a": 4.171, "c": 22.383}, "sites": [["Tl", "3a", 0, 0, 0], ["Bi", "3a", 0, 0, 0.4926], ["Se", "3a", 0, 0, 0.2341], ["S", "3a", 0, 0, 0.7569]], "relaxed_in": "r²SCAN+rVV10", "starting_structure": "a calculated one from the Open Quantum Materials Database"}, "values": {"electron_mass_mₑ": 0.17, "electron_masses_by_direction_mₑ": {"in the ab plane": 0.16, "along c": 0.21}, "electron_density_of_states_mass_mₑ": 0.17, "effective_density_of_conduction_states_at_300_K_per_cm3": 1.7e+18, "conduction_bottom_at": "Γ", "distance_to_the_next_conduction_band_eV": 1.35, "hole_mass_mₑ": 0.21, "hole_masses_by_direction_mₑ": {"in the ab plane": 0.2, "along c": 0.26}, "hole_density_of_states_mass_mₑ": 0.2, "effective_density_of_valence_states_at_300_K_per_cm3": 2.2e+18, "valence_top_at": "Γ", "distance_to_the_next_valence_band_eV": 1.46}, "ground_state": {"method": "r²SCAN+rVV10", "program": "dft", "energy_above_hull_meV_per_atom": 3, "magnetic_order": "none"}, "notes_on_the_results": {"notes": ["Spin–orbit coupling, which is left out, takes much of HSE06's gap, so the real masses may be far from these, and even several times lighter.", "Spin–orbit coupling may invert these bands, which would make these masses false."]}, "run_times": {"this_property": ["r²SCAN+rVV10 single point with band energies, 6 runs (4 atoms, 242 k-points): from 10 s (bands at 58 k-points) to 17 s (bands at 320 k-points) on 4 vCPUs (AMD EPYC), summing to 82 s.", "BoltzTraP2, band interpolation and Boltzmann transport (4 atoms, 2 bands, 460 irreducible k-points): 27 s on 4 vCPUs (AMD EPYC).", "Together these used 7.3 vCPU-minutes."]}}